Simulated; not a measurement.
{"formula": "ZnO", "space_group": "Fm-3m", "property": "Seebeck coefficient against doping and temperature", "of": {"carriers": "electrons"}, "method": {"name": "Boltzmann equation at a constant relaxation time, on r²SCAN's bands with spin–orbit coupling", "program": "The DFT code and BoltzTraP2 26.3.1"}, "notes": ["BoltzTraP2 interpolated the bands from 359 k-points that symmetry leaves distinct, and misses further points near the edges by about 1 meV.", "Each mass is that of one parabolic band with as many electrons and the same conductivity or Seebeck coefficient.", "While one sign of carrier conducts, the coefficient depends on how the relaxation time changes with energy, and not on its length. The second set of values has scattering in proportion to the density of states, which in doped crystals missed measurements by more, nearly always falling short, and sometimes had the wrong sign.", "The highest power factor is sought among the dopings of 10¹⁷ to 10²¹ per cm³ that give the coefficient the carriers' own sign, and leave the Fermi level within 0.5 eV of the gap.", "Doping only moves the Fermi level in the static crystal's bands, which is crude at 10²¹ per cm³. Phonon drag and polarons are left out, and whether the crystal can be so doped or so heated isn't calculated.", "The remaining notes are on the crystal's structure and ground state.", "A real form can lie above another if it is made at high pressure or temperature. DFT can also misrank two forms, as r²SCAN puts rutile above anatase, and hcp Co above bcc.", "The gap of an oxide of Zn, Cd, In or tetravalent Sn in r²SCAN is often half the real one."], "caution": "Some of these results are doubtful; see the notes after them.", "values": {"net_doping_per_cm3": [1e+18, 1e+19, 1e+20, 1e+21], "seebeck_coefficient_microvolt_per_K": {"300 K": [-299, -125, -32, null], "600 K": [-388, -200, -64, null], "900 K": [-442, -249, -92, null]}, "seebeck_coefficient_with_scattering_by_density_of_states_microvolt_per_K": {"300 K": [-251, -90, -17, null], "600 K": [-339, -155, -35, null], "900 K": [-390, -200, -55, null]}, "conductivity_over_relaxation_time_1e18_per_ohm_m_s": {"300 K": [0.13, 1.2, 11, null], "600 K": [0.12, 1.2, 11, null], "900 K": [0.12, 1.2, 11, null]}, "undoped_seebeck_coefficient_microvolt_per_K": {"900 K": -444}, "undoped_seebeck_coefficient_with_scattering_by_density_of_states_microvolt_per_K": {"900 K": -791}, "undoped_conductivity_over_relaxation_time_1e18_per_ohm_m_s": {"900 K": 0.0013}, "undoped_carriers_of_each_sign_per_cm3": {"900 K": 9300000000000000.0}, "fermi_level_above_the_conduction_band_bottom_eV": {"300 K": [-0.02, 0.07, 0.33, null], "600 K": [-0.1, 0.04, 0.32, null], "900 K": [-0.2, -0.01, 0.31, null]}, "conductivity_mass_in_electron_masses": {"300 K": [0.22, 0.23, 0.26, null], "600 K": [0.23, 0.23, 0.26, null], "900 K": [0.24, 0.24, 0.27, null]}, "seebeck_mass_in_electron_masses": {"300 K": [0.22, 0.22, 0.23, null], "600 K": [0.22, 0.22, 0.23, null], "900 K": [0.22, 0.23, 0.23, null]}, "highest_power_factor_over_relaxation_time_1e10_W_per_m_K2_s": {"300 K": 1.9, "600 K": 5.3, "900 K": 9.6}, "doping_at_that_power_factor_per_cm3": {"300 K": 9e+18, "600 K": 3e+19, "900 K": 5e+19}, "seebeck_coefficient_at_that_power_factor_microvolt_per_K": {"300 K": -134, "600 K": -134, "900 K": -134}, "gap_of_these_bands_eV": 1.56}, "structure": {"cell": {"a": 4.267}, "sites": [["Zn", "4a", 0, 0, 0], ["O", "4b", 0.5, 0.5, 0.5]], "relaxed_in": "r²SCAN", "starting_structure": "a calculated one from the Materials Project"}, "ground_state": {"method": "r²SCAN", "program": "dft", "energy_above_hull_meV_per_atom": 103, "magnetic_order": "none"}, "notes_on_the_results": {"notes": ["The bands have a gap of 1.56 eV, against a gap of 1.57 eV without spin–orbit coupling.", "Within 0.3 eV of their bottom, the conduction bands have minima at Γ (one valley).", "The undoped values hang on the gap, and the coefficient above all on the assumption that electrons and holes have the same relaxation time. At 900 K they hold only for a perfect crystal, since a real one's defects can outnumber so few carriers. At 900 K the coefficient can be tens of μV/K off, since the sums count no state over 18 kT from the Fermi level. At 300 and 600 K the gap is too wide for the sums to give them.", "A null Seebeck coefficient at one doping is where the Fermi level would lie over 0.5 eV beyond the gap, which wasn't calculated.", "The remaining notes are on the crystal's structure and ground state.", "The crystal lies 103 meV per atom above another structure of this formula, a measured one (COD 2300450) in space group P6_3mc."], "on_the_method": {"known_error": "In our only tests with gaps over 1 eV in r²SCAN, on three oxides and TiCoSb, whose gaps reach 2.2 eV, it fell short of all 14 measured coefficients, typically by a third."}}, "run_times": {"this_property": ["r²SCAN+SOC single point with band energies, 3 runs (2 atoms, 432 k-points): from 4 s (bands at 72 k-points) to 9 s (bands at 170 k-points) on 4 vCPUs, summing to 20 s.", "BoltzTraP2, band interpolation and Boltzmann transport (2 atoms, 3 bands, 359 irreducible k-points): 11 s on 4 vCPUs (AMD EPYC).", "BoltzTraP2, band interpolation and search for valleys (2 atoms, 3 bands, 359 irreducible k-points): 10 s on 4 vCPUs (AMD EPYC).", "Together these used 2.7 vCPU-minutes."]}}